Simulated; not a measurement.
{"formula": "Sc2Ni2Si3", "space_group": "Cmcm", "property": "orbital make-up of the electronic states", "method": {"name": "r²SCAN, with Löwdin's projections of the states", "program": "our DFT code", "known_error": "In our tests on 61 crystals, our DFT code and VASP agreed within 0.05 eV on a centre and 1 point on a share nine times in ten, but another choice of orbitals often changes a share by 10 to 60% of itself, and typically moves a centre by 0.1 eV, or by 0.3 for an early metal's d and 0.7 for a metal's p."}, "notes": ["Our DFT code projects the states on free atoms' orbitals, made orthogonal by Löwdin's method, and our own script averages over energy, so counts and shares are approximate.", "A shell's centre is the mean energy of the middle 80% of its filled states, over all its element's atoms, and its marks are the means around their 10% and 90% points. Its count includes its share of the bonds, so a formally empty shell has one too.", "Energies are from the Fermi level, and states are counted down to −12 eV, or −17 for Sc 3d and Si 3p. A shell may have gaps between its marks, so its centre is a mean and needn't be a level. Weight in a distant band can pull a mark far out, and the centre too.", "Densities of states are of both spins, and are converged to about 5%, except beside narrow peaks and in dips. Those at the Fermi level are averaged over about 0.1 eV, so beside a steep edge they take in its tail.", "The rest of the states lies in shells that aren't named, such as most elements' outer s, or in no orbital, as between the atoms. Most metals' empty p shells aren't projected on, so their neighbours' counts and shares take in part of that weight.", "The d shell of Sc is wide enough to take in part of the neighbours' states, so its weight in the filled states and at the Fermi level can be too high."], "structure": {"cell": {"a": 3.865, "b": 16.506, "c": 6.427}, "sites": [["Sc", "4c", 0, 0.051, 0.25], ["Sc", "4c", 0, 0.8429, 0.25], ["Ni", "8f", 0, 0.3038, 0.553], ["Si", "4c", 0, 0.2238, 0.25], ["Si", "8f", 0, 0.4347, 0.0653]], "relaxed_in": "r²SCAN", "starting_structure": "a calculated one from the Alexandria database"}, "values": {"filled_shells": {"Sc 3d": {"electrons_per_atom": 2.0, "centre_eV": -2.38, "lower_mark_eV": -6.9, "upper_mark_eV": -0.4}, "Ni 3d": {"electrons_per_atom": 8.9, "centre_eV": -2.43, "lower_mark_eV": -4.0, "upper_mark_eV": -1.2}, "Si 3p": {"electrons_per_atom": 3.1, "centre_eV": -3.77, "lower_mark_eV": -7.1, "upper_mark_eV": -1.2}}, "states_at_the_fermi_level_per_eV_per_atom": 0.43, "mean_states_per_eV_per_atom_in_ranges_from_the_fermi_level": {"−1.5 to 0 eV": 0.62, "−0.3 to 0 eV": 0.39, "0 to 0.3 eV": 0.51, "0 to 1.5 eV": 0.4}, "shares_at_the_fermi_level_percent": {"Sc 3d": 36, "Ni 3d": 34, "Si 3p": 22, "the rest": 8}, "states_at_the_fermi_level_per_eV_per_atom_of_its_element": {"Sc 3d": 0.54, "Ni 3d": 0.51, "Si 3p": 0.22}}, "ground_state": {"method": "r²SCAN", "program": "our DFT code", "energy_above_hull_meV_per_atom": 15, "magnetic_order": "none"}, "notes_on_the_results": {"notes": ["Within 1.5 eV of the Fermi level the density of states, per eV and atom and averaged over about 0.1 eV, is highest (1.11) at −1.40 eV. Within 1.5 eV of the Fermi level it is lowest (0.21) at +0.60 eV."]}, "run_times": {"this_property": ["Our DFT code, r²SCAN single point with density of states (14 atoms, 600 k-points, 3,240-point k-mesh for the density of states): 61 s on 16 vCPUs (AMD EPYC)."]}}